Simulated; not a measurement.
{"subject": "Segregation of B as an interstitial to the coincidence interface of Al3Sc(111) with Ru(0001)", "series": ["Guests as interstitials at the coincidence interface of Al3Sc(111) with Ru(0001), in which the guest changes", "B as an interstitial at the interfaces of Al3Sc (L12), in which the other material or the faces that meet changes"], "method": "Plane-wave PAW r²SCAN, at a cutoff of 450 eV, with no spin–orbit coupling, zero-point energy or entropy. The periodic cell has 124 sites and one guest for every 0.87 nm² of the interface, 10.0 Å from its images. Its size is fixed, and its second interface, whose atoms are held, is 14.1 Å away across the Al3Sc. The learned potential PET-MAD proposed forms at the interface from 66 starts. r²SCAN relaxed 8 of those forms, mostly the likeliest to be lowest. The perfect crystal, in a cell of 108 sites, was searched likewise. Throughout, the perfect crystal included, the guest is an added atom. It may prefer another sort of site, which isn't compared here. A guest beside a vacancy wasn't tried, and a large one may lie lower there. Nor was it tried on the sites of the Ru or inside that, where it may lie lower. Relaxations ran to 0.015 eV/Å, looser than the program's default, on 4 k-points with a Gaussian smearing of 0.25 eV. Each energy is a single point on 27 k-points, at a smearing of 0.15 eV, with a search for lower electronic states, extrapolated to no smearing. In those the program solves a few k-points and interpolates to the rest, which isn't its default, and the search's trials take a coarser mesh. The other cells' meshes are about as dense. The other methods are such single points on r²SCAN's lowest structures, scaled to their own volume of Al3Sc: PBEsol (360 eV, lengths × 0.9961) and RPBE (360 eV, lengths × 1.0128). Neighbours are an element's atoms up to 1.25 times as far as its nearest. A Bader charge is left out where the program warned that the basins are ill-defined. A segregation energy is a form's energy less that of the guest's lowest form in the perfect crystal, so a negative one means that the interface binds it. Whether the guest would dissolve or precipitate isn't tested.", "known_errors": "In our tests on 6 cases at interfaces, twice the area moved the lowest segregation energy by 0.04 eV on average (8% of the mean size, and at most 0.11 eV), and the change in the work of separation by 0.07 eV on average (8% of the mean size, and at most 0.18 eV). Harder searches on other potentials found a form over 0.05 eV lower, in the bulk or at the interface, in none of 20 random cases, and on the faces in 4 of 20. None of those tests had a compound wire or SiO2. An added guest in a conducting compound has many forms. ", "lab_check": "Too few measurements could be compared to pass or fail our segregation energies at interfaces. Against the only one, a loosely measured enthalpy at Al's interface with Al₂O₃, r²SCAN bound the guest too weakly, by 57% of the measured size.", "clean_interface": {"method": "r²SCAN", "surface_cells_of_wire_and_partner": [3, 13], "angle_between_their_shortest_lattice_vectors_deg": 16.1, "wire_strain_percent": 0, "partner_principal_strains_percent": [2.7, 2.7], "wire_thickness_A": 14.1, "partner_thickness_A": 8.5, "wire_atoms_in_a_full_layer": 12, "wire_atoms_added_at_the_interface": 0, "wires_outer_layers": [{"atoms": 12, "spacing_from_the_partners_first_layer_A": 2.17}], "pairs_across_the_interface": {"Al-Ru": {"shortest_A": 2.42, "within_3.2_A": {"pairs_per_nm2": 31.1, "mean_A": 2.71}}, "Sc-Ru": {"shortest_A": 2.45, "within_3.79_A": {"pairs_per_nm2": 15.0, "mean_A": 3.11}}}, "work_of_separation_J_m2": 3.97, "work_of_parting_one_layer_within_the_wire_J_m2": 2.54, "found_by": "learned potentials' searches over translations and the number of the wire's formula units, with the lowest forms relaxed in r²SCAN. The orientation and termination were chosen, and the interface was kept sharp."}, "in_the_perfect_crystal": [{"form": "interstitial", "r²SCAN": {"nearest_site_of_the_clean_cell_A": 2.04, "guest_to_neighbours_A": {"Al": [2.08, 2.08, 2.08, 2.08], "Sc": [2.21, 2.21]}, "guest_Voronoi_volume_A3": 9.5, "largest_move_of_the_host_A": 0.17, "guest_Bader_charge_e": -3.5}}, {"form": "interstitial", "r²SCAN": {"nearest_site_of_the_clean_cell_A": 1.1, "guest_to_neighbours_A": {"Al": [2.02, 2.24, 2.25, 2.25, 2.25]}, "guest_Voronoi_volume_A3": 11.6, "largest_move_of_the_host_A": 0.92, "above_the_lowest_eV": 0.64}}], "at_the_interface": [{"form": "interstitial, on the plane", "such_places_per_nm2": 3.46, "r²SCAN": {"nearest_site_of_the_clean_cell_A": 1.71, "guest_to_neighbours_A": {"Ru": [2.01, 2.02, 2.05], "Al": [2.13, 2.17], "Sc": [2.34]}, "guest_Voronoi_volume_A3": 9.9, "largest_move_of_the_host_A": 0.57, "guest_Bader_charge_e": -1.1, "segregation_energy_eV": -1.38}}, {"form": "interstitial, 0.2 Å from the plane, towards the Ru", "such_places_per_nm2": 3.46, "r²SCAN": {"nearest_site_of_the_clean_cell_A": 1.8, "guest_to_neighbours_A": {"Ru": [1.97, 2.0, 2.08], "Al": [2.11, 2.32], "Sc": [2.32]}, "guest_Voronoi_volume_A3": 9.7, "largest_move_of_the_host_A": 0.23, "guest_Bader_charge_e": -0.91, "segregation_energy_eV": -1.23}}, {"form": "interstitial, on the plane", "such_places_per_nm2": 3.46, "r²SCAN": {"nearest_site_of_the_clean_cell_A": 1.58, "guest_to_neighbours_A": {"Ru": [1.99, 2.02, 2.29], "Al": [2.08, 2.18, 2.52], "Sc": [2.57]}, "guest_Voronoi_volume_A3": 9.9, "largest_move_of_the_host_A": 0.54, "segregation_energy_eV": -1.15}}, {"form": "interstitial, 0.4 Å from the plane", "such_places_per_nm2": 3.46, "r²SCAN": {"nearest_site_of_the_clean_cell_A": 0.96, "guest_to_neighbours_A": {"Al": [2.11, 2.2, 2.35], "Ru": [2.12, 2.17, 2.2]}, "guest_Voronoi_volume_A3": 11.0, "largest_move_of_the_host_A": 1.2, "segregation_energy_eV": -1.14}}, {"form": "interstitial, 0.4 Å from the plane", "such_places_per_nm2": 3.46, "r²SCAN": {"nearest_site_of_the_clean_cell_A": 1.36, "guest_to_neighbours_A": {"Ru": [2.04, 2.26, 2.27], "Al": [2.05, 2.15, 2.33], "Sc": [2.66, 2.94]}, "guest_Voronoi_volume_A3": 10.4, "largest_move_of_the_host_A": 0.72, "segregation_energy_eV": -1.02}}, {"form": "interstitial, 1.8 Å from the plane", "such_places_per_nm2": 3.46, "r²SCAN": {"nearest_site_of_the_clean_cell_A": 1.34, "guest_to_neighbours_A": {"Al": [2.08, 2.23, 2.28, 2.31, 2.41], "Sc": [2.61, 2.74, 2.97], "Ru": [2.84]}, "guest_Voronoi_volume_A3": 11.7, "largest_move_of_the_host_A": 0.73, "guest_Bader_charge_e": -3.01, "segregation_energy_eV": -0.77}}], "lowest_form": {"segregation_energy_eV": {"r²SCAN": -1.38, "PBEsol": -1.4, "RPBE": -1.3}, "agreement": "The methods agree on the sign. In r²SCAN, PBEsol and RPBE the interface binds the guest. They span 0.10 eV, or 7% of the largest."}, "cohesion": {"method": "The cell is parted between its two materials by 13 Å of vacuum, with a dipole correction, and relaxed. The change in the work of separation is the guest's energy on the faces less that in its lowest form at the interface (Rice and Wang's measure), so a positive one strengthens it and a negative one embrittles it. This is ideal brittle parting, with no plasticity, and it matters only as far as the guest gathers there. r²SCAN relaxed 5 of the potential's forms on the faces. The two materials stay joined at the cell's second interface.", "lab_check": "This sort missed its lab check, of the sign of a guest's effect on adhesion. With the guest in the lowest form that counted on either face, r²SCAN (in some cases r²SCAN+rVV10) had the right sign in 12 of 13 cases where it lowers a measured adhesion, and in 6 of 11 where it raises one (3 of 11 before we found values on oxides' faces unsound, and stopped counting them). With the guest kept on the wire's face those were 9 of 13 and 9 of 11. Most of the measurements are loose, and a bare face can be far more reactive than a real one.", "doubts": ["Some of these results are doubtful; see the notes after them."], "with_the_guest_on_the_face_of_the_wire": {"form": "added, 0.3 Å beyond the outermost plane of the face of Al3Sc", "r²SCAN": {"guest_to_neighbours_A": {"Al": [2.08, 2.08, 2.08], "Sc": [2.66, 3.25, 3.26, 3.26]}, "largest_move_of_the_host_A": 0.37, "guest_Bader_charge_e": -2.51, "change_in_work_function_eV": -0.01, "segregation_energy_eV": -1.04}, "change_in_work_of_separation_eV_per_guest": {"r²SCAN": 0.34, "PBEsol": 0.61, "RPBE": 0.53}, "at_this_coverage": {"r²SCAN": {"J_m2": 0.06, "percent_of_the_clean_work": 1.6}}, "agreement": "The methods agree on the sign. In r²SCAN, PBEsol and RPBE it raises the work of this parting, which isn't the easiest. They span 0.27 eV, or 44% of the largest."}, "with_the_guest_on_the_face_of_the_other_material": {"form": "added, 1.1 Å beyond the outermost plane of the face of Ru", "r²SCAN": {"guest_to_neighbours_A": {"Ru": [2.0, 2.0, 2.01]}, "largest_move_of_the_host_A": 0.15, "guest_Bader_charge_e": 0.04, "change_in_work_function_eV": 0.19, "segregation_energy_eV": -1.97}, "change_in_work_of_separation_eV_per_guest": {"r²SCAN": -0.59, "PBEsol": -0.45, "RPBE": -0.42}, "at_this_coverage": {"r²SCAN": {"J_m2": -0.11, "percent_of_the_clean_work": -2.7}}, "agreement": "The methods agree on the sign. In r²SCAN, PBEsol and RPBE it lowers the work of separation of the interface. They span 0.17 eV, or 29% of the largest."}, "notes_on_the_results": {"doubts": ["The clean Al3Sc parts more easily within itself, so this isn't where the joint would break, and its own atoms may also gain by staying on the other face."]}}, "structure": {"about": "The lowest form at the interface, relaxed in r²SCAN, in Å, from the guest outwards. The interface is normal to z.", "cell": [[8.669, 5.005, 0.0], [-8.669, 5.005, 0.0], [0.0, 0.0, 22.54]], "atoms": "B 0.00 0.00 0.00; Ru -1.10 1.32 1.04; Ru -0.39 -1.61 1.16; Ru 1.76 0.35 1.00; Al 1.35 0.78 -1.45; Al -1.67 0.56 -1.26; Sc 0.03 -1.90 -1.36; Ru 0.14 0.00 3.15; Ru -3.05 -0.74 1.02; Al -0.16 3.16 -1.11; Ru 1.06 3.09 1.04; Al 2.92 -1.53 -1.14; Ru 2.28 -2.44 1.03; Al -0.13 -0.11 -3.67; Al -2.96 -1.96 -1.16; Ru -2.53 0.74 3.11; Ru -0.52 2.71 3.13; Ru 2.13 1.87 3.07; Ru -1.94 -1.96 3.14; Ru 2.79 -0.86 3.09; Ru 0.80 -2.75 3.15; Ru -3.68 1.88 1.03; Ru -2.38 -3.42 0.97; Ru -1.62 3.89 1.01; Ru 0.27 -4.21 1.04; Sc 2.75 3.23 -1.30; Ru 3.70 2.26 0.99; Ru 4.31 -0.50 1.01; Al 4.27 0.79 -1.11; Sc -2.96 3.20 -1.26; Al -4.37 0.66 -1.08; Al 1.30 2.42 -3.65; Al -1.54 2.38 -3.60; Sc 2.79 -0.08 -3.66; Al 1.37 -2.59 -3.66; Sc -3.02 -0.12 -3.61; Al -1.55 -2.62 -3.61; Ru -0.96 1.17 5.19; Ru -0.32 -1.58 5.17; Ru 1.70 0.32 5.18; Ru -4.54 -1.20 3.09; Ru -5.70 -0.03 1.00; Ru 4.78 1.08 3.10; Ru -2.96 -0.81 5.20; Al 4.23 2.40 -3.59; Sc -0.09 4.93 -3.57; Ru 1.04 3.06 5.17; Sc -0.15 1.61 -5.98; Al 1.30 -0.89 -6.00; Ru 2.40 -2.39 5.20; Al -4.45 2.42 -3.58; Ru -5.19 1.49 3.12; Al -1.60 -0.89 -5.98; Ru 5.48 -1.58 3.12; Ru -3.61 1.88 5.19; Ru -1.65 3.83 5.19; Ru 3.67 2.23 5.14; Ru -2.36 -3.53 5.19; Al 5.69 -0.08 -3.58; Ru 0.34 -4.27 5.19; Al 2.74 1.61 -5.99; Ru 4.35 -0.46 5.18; Al -0.15 -3.40 -5.97; Al -3.03 1.61 -5.97; Al -5.89 -0.07 -3.60; Al -7.11 0.77 -1.09; Ru 0.13 -0.06 7.26; Al 4.19 -0.89 -5.98; Al 1.28 4.13 -5.97; Al 7.28 0.59 -1.08; Sc 2.75 -3.39 -5.96; Al -4.48 -0.89 -5.97; Ru -5.61 -0.06 5.15; Ru -2.44 0.69 7.25; Ru 2.05 1.86 7.20; Ru -1.83 -2.02 7.26; Ru 0.84 -2.73 7.26; Ru 2.77 -0.88 7.25; Ru -0.46 2.79 7.29; Ru -7.22 -0.39 3.11; Ru 7.42 0.38 3.12; Sc 5.63 1.61 -5.95; Al 1.27 0.81 -8.33; Sc -0.19 -1.69 -8.34; Al -1.64 0.81 -8.33; Ru -4.46 -1.32 7.20; Ru 4.66 1.05 7.29; Al 2.70 -1.69 -8.33; Al -0.19 3.32 -8.33; Ru -5.06 1.36 7.29; Al -3.08 -1.68 -8.32; Ru 5.49 -1.60 7.33; Al 7.08 -0.88 -5.96; Al 4.15 0.81 -8.33; Sc 2.70 3.32 -8.33; Al 1.24 -4.20 -8.31; Al 1.24 -0.80 9.36; Al -4.52 0.81 -8.33; Al -1.74 -0.68 9.36; Sc -0.23 1.62 9.56; Al -0.35 -3.32 9.36; Al 2.77 1.74 9.51; Al -3.28 1.77 9.37; Ru -7.12 -0.35 7.20; Sc 5.59 -1.69 -8.34; Al 4.13 -0.70 9.37; Sc 2.48 -3.27 9.56; Al 1.08 4.09 9.51; Ru 7.48 0.39 7.25; Sc -3.11 -3.16 9.56; Al -4.71 -0.63 9.51; Al -0.22 -0.01 -10.69; Al 7.04 0.81 -8.32; Al 1.19 -2.48 -10.66; Sc 2.68 -0.01 -10.69; Al 1.24 2.51 -10.67; Al -1.66 -2.47 -10.68; Al -1.68 2.52 -10.70; Sc -3.10 0.03 -10.69; Al 6.96 -0.87 9.37; Al 4.10 2.54 -10.66; Al 4.11 -2.48 -10.71; Al 5.56 0.01 -10.71; Al -6.03 0.00 -10.67; Sc 8.42 0.01 -10.68"}, "run_times": ["relaxations with the learned potential PET-MAD, which propose the guest's sites, 4 runs (108 to 124 atoms): 77 to 414 s each on 16 vCPUs (AMD EPYC, Intel Xeon).", "r²SCAN relaxation, 27 runs (108 to 125 atoms): 72 to 1,014 s each on 8 vCPUs (AMD EPYC, Intel Xeon).", "r²SCAN single point, with a search for lower electronic states, in the DFT code, 3 runs (108 to 109 atoms): 221 to 496 s each on 8 vCPUs (AMD EPYC, Intel Xeon).", "PBEsol stresses of the perfect crystal, for its lattice, in the DFT code (4 atoms): 5 s on 16 vCPUs (AMD EPYC).", "PBEsol single point, with a search for lower electronic states, in the DFT code, 2 runs (108 to 109 atoms): 75 to 198 s each on 8 vCPUs (AMD EPYC, Intel Xeon).", "RPBE stresses of the perfect crystal, for its lattice, in the DFT code (4 atoms): 5 s on 16 vCPUs (AMD EPYC).", "RPBE single point, with a search for lower electronic states, in the DFT code, 2 runs (108 to 109 atoms): 100 to 177 s each on 8 vCPUs (AMD EPYC, Intel Xeon).", "r²SCAN single point, with a search for lower electronic states, in the DFT code, 7 runs (124 to 125 atoms): 374 to 856 s each on 16 vCPUs (AMD EPYC, Intel Xeon).", "PBEsol single point, with a search for lower electronic states, in the DFT code, 2 runs (124 to 125 atoms): 132 to 631 s each on 16 vCPUs (AMD EPYC, Intel Xeon).", "RPBE single point, with a search for lower electronic states, in the DFT code, 2 runs (124 to 125 atoms): 222 to 236 s each on 16 vCPUs (AMD EPYC).", "r²SCAN single point, with a search for lower electronic states, in the DFT code (124 atoms): 45 s on one H200.", "r²SCAN single point, with a search for lower electronic states, in the DFT code, 2 runs (125 atoms): 47 to 48 s each on one H100.", "PBEsol single point, with a search for lower electronic states, in the DFT code, 2 runs (125 atoms): 21 to 22 s each on one H100.", "PBEsol single point, with a search for lower electronic states, in the DFT code (124 atoms): 22 s on one H200.", "RPBE single point, with a search for lower electronic states, in the DFT code, 2 runs (125 atoms): 22 to 26 s each on one H100.", "RPBE single point, with a search for lower electronic states, in the DFT code (124 atoms): 21 s on one H200."]}